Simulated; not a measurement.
{"formula": "RbSmS2", "space_group": "R-3m", "property": "dielectric response", "method": {"name": "r²SCAN perturbation theory for the field, and r²SCAN+rVV10 finite displacements for the vibrations, at 0 K", "program": "our DFT code", "known_error": "In our tests against measurements, in r²SCAN, electronic permittivities of main-group and closed-shell compounds were typically 4% too high (65 crystals), and static ones under 20 were 4% off (85, mostly measured at room temperature), but no tested crystal had 4f in the core without being an oxide."}, "notes": ["The indices and the reflectance, at normal incidence, hold well below the gap and above the vibrations, and the polarisability is by Clausius and Mossotti's relation. A single permittivity is a mean over directions, and the single index and the reflectance follow from the mean electronic permittivity. The principal indices are listed lowest first, and the birefringence is their spread.", "Tensors have x along a and y in the plane of a and b, and a Born tensor is that of the atom at its site's listed position, with a row for each direction of the field.", "The listed frequencies are harmonic, at Γ and transverse, with each degenerate set given once. Stability away from Γ wasn't calculated.", "The remaining notes are on the crystal's structure and ground state.", "Sm is calculated as trivalent, with its 4f electrons held in the core, so their moment and levels are left out. Its PAW file is pslibrary's, regenerated with an added f projector that was set by agreement with VASP.", "Sm's empty 4f level may really lie below the conduction band, and narrow the gap.", "The gap in r²SCAN+rVV10 is usually too narrow, unless a real 4f level lies inside it."], "structure": {"cell": {"a": 4.132, "c": 22.868}, "sites": [["Rb", "3a", 0, 0, 0], ["Sm", "3b", 0, 0, 0.5], ["S", "6c", 0, 0, 0.2326]], "relaxed_in": "r²SCAN+rVV10", "starting_structure": "a measured one from the Crystallography Open Database"}, "values": {"static_permittivity": 11.6, "electronic_permittivity": 4.54, "ionic_permittivity": 7.09, "refractive_index": 2.13, "principal_refractive_indices": [1.966, 2.209, 2.209], "birefringence": 0.243, "reflectance_below_the_gap": 0.13, "electronic_polarisability_Å3_per_formula_unit": 14.6, "static_permittivity_tensor": [[13.8, 0, 0], [0, 13.8, 0], [0, 0, 7.33]], "electronic_permittivity_tensor": [[4.88, 0, 0], [0, 4.88, 0], [0, 0, 3.87]], "born_charges_e": [{"site": "Rb", "mean": 1.28, "tensor": [[1.03, 0, 0], [0, 1.03, 0], [0, 0, 1.79]]}, {"site": "Sm", "mean": 3.61, "tensor": [[4.42, 0, 0], [0, 4.42, 0], [0, 0, 2.0]]}, {"site": "S", "mean": -2.45, "tensor": [[-2.72, 0, 0], [0, -2.72, 0], [0, 0, -1.9]]}], "infrared_active_frequencies_cm-1": [74, 124, 172, 234], "permittivity_that_each_adds": [0.01, 0.54, 5.93, 0.61], "other_optical_frequencies_cm-1": [213, 269], "highest_polar_longitudinal_frequency_cm-1": 289}, "ground_state": {"method": "r²SCAN+rVV10", "program": "our DFT code", "energy_above_hull_meV_per_atom": 0, "magnetic_order_without_4f_moments": "none"}, "notes_on_the_results": {"notes": ["Of the 7.09 that the ions add to the mean permittivity, 5.93 comes from the vibration at 172 cm⁻¹ (kinetic energy 77% S and 20% Sm) and 0.61 from that at 234 cm⁻¹ (69% S and 31% Sm). The lowest vibration that adds 0.1 or more is at 124 cm⁻¹ (71% Rb and 19% Sm), and adds 0.54. The polar vibrations' mean frequency, weighted by what each adds and taken over inverse squares, is 170 cm⁻¹.", "The lowest optical vibration's kinetic energy is 69% Rb and 29% Sm, and the highest one's 100% S.", "The structure's symmetry forbids piezoelectricity."]}, "run_times": {"this_property": ["Our DFT code, r²SCAN+rVV10 finite-difference Γ-point phonons with their ground state (4 atoms, 100 k-points): 3.4 min on 4 vCPUs (Intel Xeon 6975P-C).", "Our DFT code, r²SCAN DFPT permittivity and Born charges with their ground state (4 atoms, 100 k-points, 240-point k-mesh for the field's response in a reduced basis, 1,120-point k-mesh for the sum of the electric susceptibility): 2.1 min on 4 vCPUs (Intel Xeon 6975P-C).", "Together these used 22 vCPU-minutes."]}}